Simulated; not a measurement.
{"step": "cyclo[CH2CH2CH2CHCH]* → cyclo[CH2CH2CHCHCH]* + H*", "face": "NbSi₂(10-12)", "about": "Part of a network of reactions for the thermal atomic layer deposition of NbSi2 on itself. The slab was cut from the crystal at rev-vdW-DF2's lattice (a = 4.810, c = 6.607 Å), and is 7.6 Å thick, with its lowest 52% of atoms held and Si outermost. In rev-vdW-DF2 it had the lowest surface energy, by only 1 to 3%, of 24 endings of 6 low-index faces that aren't polar, each in its smallest cell, at chemical potentials midway between those of the film's equilibria with its two neighbouring solids. In rev-vdW-DF2's tests of this slab with Cl, CO and an adatom, a finer k-mesh than the energies' moved an energy of adsorption by up to 0.006 eV (0.5%), a wider cell (where the site was the same) by 0.01 eV (1.0%), and more held layers by 0.03 eV (2.5%), where the percentages are of those energies' mean size.", "method": "Plane-wave PAW DFT in our DFT code. rev-vdW-DF2 made the structures and vibrations, from starts that learned potentials proposed, and r²SCAN+rVV10, optB88-vdW and RPBE are single points on those structures. optB88-vdW is close kin to rev-vdW-DF2, so their agreement shows little, and RPBE has no dispersion, so it binds large fragments too weakly. A star marks what is adsorbed. Each fragment is alone in its cell on a clean face, where a film that grows is crowded and rough. Energies are electronic, with no zero-point energy unless they say so. The slab is Nb27Si60, with its lowest 45 atoms held, in a cell of 1.53 nm² by 25 Å, with a dipole correction. Its k-mesh is 2×2 shifted for structures and 3×3 shifted for energies, which are extrapolated from a Gaussian smearing of 0.2 eV. Each energy had a search for lower electronic states. rev-vdW-DF2's also tested for a magnet, and the other methods have spin only where it found one. Wavenumbers are with the slab held still, so by the reduced mass the stretch of a bond to one of its atoms is too low, by up to about half where that atom is much the lighter. Reactants and products are each at their lowest found, and apart, from runs that aren't among those timed here. Free molecules and solids were relaxed in rev-vdW-DF2 too, in cells and meshes of their own, and each method has one cutoff for them and the slab. Atoms count as bonded within 1.22 times the sum of their covalent radii plus 0.1 Å, and hollows of different stacking aren't told apart.", "search": "The learned potential PET-MAD began 18 scans and 40 guesses with the bonds half made, and refined the lowest, which it also tried at 24 other places. Another learned potential climbed from 32 copies of the lowest tops. DFT tried 3 of the lowest paths, and a lower one may exist. Moves between sites and conformers are taken to be faster than the step. One calculator jumped between all these structures, which is the likely cause of any warning on its trajectory's energy.", "known_errors": ["Against 15 barriers of small molecules on Ru, Rh, Ir and NiAl, derived from measurements (three are those of functionals that match molecular beams, one of them RPBE), the mean absolute error was 0.41 eV (46% of the mean size) in rev-vdW-DF2, 0.50 (55%) in r²SCAN+rVV10, 0.35 (39%) in optB88-vdW and 0.16 (18%) in RPBE. On average rev-vdW-DF2 put the 7 from the gas 0.56 eV (77%) too low, the 5 splittings on the surface 0.29 eV (31%) too low and the 3 recombinations 0.28 eV (22%) too high. In rev-vdW-DF2, 29 differences between them of over 0.2 eV (0.87 on average) were 58% off, and 86% had the right sign. So rev-vdW-DF2 missed our pass mark (0.2 eV and 25%, with differences under 50% off and 85% right in sign). RPBE met it. Trends between faces are barely tested. No measured case had a halogen, a precursor or a large ligand, or was on Mo or a silicide.", "A random 162 steps were searched again on PET-MAD alone, about three times as hard and from another seed. In rev-vdW-DF2 its top was over 0.1 eV lower (about 14% of a typical barrier) in 24, and that much higher in 11. Only 10 of the lower ones were converged saddles that lead to the products, and those were at most 0.5 eV lower.", "As a test of the program alone, VASP made r²SCAN+rVV10 single points on the same structures for 1099 steps of smaller fragments without spin. Its barriers differed from our DFT code's by a mean 0.004 eV (0.6% of their mean size), and by at most 0.03."], "outcome": "The top is a saddle that was converged on DFT's forces, with a negative curvature along its mode. DFT relaxations from its two sides gave the structures before and after it. Those could stop at 0.05 eV/Å, so either may be a shelf and no true minimum.", "top_above_the_reactants_eV": {"rev-vdW-DF2": 0.8, "r²SCAN+rVV10": 0.79, "optB88-vdW": 0.84, "RPBE": 0.95, "range": "0.16 eV, 19% of their mean size (0.05 eV without RPBE)"}, "top_above_the_free_molecule_eV": {"rev-vdW-DF2": -0.3, "r²SCAN+rVV10": -0.47, "optB88-vdW": -0.24, "RPBE": 0.9, "range": "1.37 eV, 287% of their mean size (0.23 eV without RPBE)", "signs": "differ, but only by RPBE's"}, "reaction_energy_eV": {"rev-vdW-DF2": -0.1, "r²SCAN+rVV10": -0.14, "optB88-vdW": -0.02, "RPBE": 0.07, "range": "0.21 eV, of values near zero (0.12 eV without RPBE)", "signs": "differ, but only by RPBE's"}, "rates": {"about": "By transition-state theory, at kT/h over the highest in free energy of the top and the two sides, with no tunnelling, diffusion or count of equivalent paths. Where two fragments meet, a constant is per site, and is to be multiplied by both coverages. The adsorbate's atoms vibrate harmonically on a rigid slab, with imaginary modes and those under 50 cm⁻¹ raised to that, which understates the entropy of what is loosely bound.", "°C": [200, 300, 400], "forward": {"rev-vdW-DF2_zero_point_change_to_the_top_eV": -0.16, "rev-vdW-DF2_prefactor_over_the_top_at_300_°C_per_s": "3.9e+12", "log10_rate_constant_per_s": {"rev-vdW-DF2": [5.6, 6.9, 7.8], "r²SCAN+rVV10": [5.7, 7.0, 7.9], "optB88-vdW": [5.2, 6.6, 7.5], "RPBE": [4.0, 5.6, 6.7], "range": [1.7, 1.4, 1.2], "range_without_RPBE": [0.5, 0.4, 0.4]}}, "backward": {"rev-vdW-DF2_zero_point_change_to_the_top_eV": -0.03, "rev-vdW-DF2_prefactor_over_the_top_at_300_°C_per_s": "1.8e+13", "log10_rate_constant_per_s": {"rev-vdW-DF2": [3.9, 5.6, 6.8], "r²SCAN+rVV10": [3.5, 5.3, 6.5], "optB88-vdW": [4.3, 5.9, 7.1], "RPBE": [4.0, 5.7, 6.9], "range": [0.8, 0.6, 0.6], "range_without_RPBE": [0.8, 0.6, 0.6]}}, "from_the_gas": {"about": "Of an ideal gas that is trapped at every collision, and then either leaves or takes this step, on 15 sites a nm².", "collisions_per_site_and_s_at_10_Pa": [9800.0, 8900.0, 8200.0], "log10_chance_per_collision": {"rev-vdW-DF2": [-1.1, -1.7, -2.1], "r²SCAN+rVV10": [-0.1, -0.4, -0.8], "optB88-vdW": [-1.7, -2.2, -2.5], "RPBE": [-13.8, -12.2, -11.0], "range": [13.7, 11.8, 10.2], "range_without_RPBE": [1.6, 1.8, 1.7]}}}, "in_rev-vdW-DF2": {"apart": {"cyclo[CH2CH2CH2CHCH]*": "C to 1 Nb and 1 Si; H to 1 Nb; C to 1 Si", "cyclo[CH2CH2CHCHCH]*": "C to 1 Nb; C to 1 Nb and 1 Si; C to 1 Si", "H*": "H to 1 Nb and 1 Si"}, "along_the_path": {"before": {"eV_against_the_top_on_the_structures_mesh": -0.36, "parting_C11–H13_Å": 1.18, "bonded": "C to 1 Nb (×2); C to 1 Si; H to 1 Nb"}, "top": {"eV_against_the_top_on_the_structures_mesh": 0.0, "parting_C11–H13_Å": 1.7, "bonded": "C to 1 Nb (×2); C to 1 Si; H to 1 Nb"}, "after": {"eV_against_the_top_on_the_structures_mesh": -0.11, "parting_C11–H13_Å": 2.29, "bonded": "C to 1 Nb; C to 1 Si; H to 1 Nb and 1 Si"}}, "at_the_top": {"bonds_to_the_slab_Å": {"C1–Nb(s)": [2.49], "C3–Si(s)": [1.92], "C11–Nb(s)": [2.64], "H13–Nb(s)": [1.87]}, "own_bonds_Å": {"C1–C3": 1.5, "C3–C5": 1.56, "C5–C8": 1.55, "C1–C11": 1.4, "C8–C11": 1.52}, "bader_charge_e": -0.94, "bader_charges_e": {"C1": -0.19, "C3": -0.6, "C5": 0.03, "C8": 0.04, "C11": -0.1}, "work_function_eV": {"clean": 4.98, "with_it": 4.37}, "d_band_centre_of_the_bonded_atoms_when_clean_eV": 0.64, "largest_move_of_a_slab_atom_Å": 0.74, "wavenumbers_cm-1": "652i 90 110 147 192 211 278 379 508 536 688 728 771 795 883 891 927 963 986 1022 1043 1085 1140 1176 1217 1256 1262 1303 1399 1429 1441 1545 2924 2926 2941 2955 2999 3062 3094", "structure_Å": "C1 0.00 0.00 1.63; H2 -0.39 1.02 1.57; C3 -0.91 -1.18 1.85; H4 -1.76 -0.94 2.51; C5 0.01 -2.30 2.42; H6 -0.44 -2.76 3.31; H7 0.15 -3.11 1.69; C8 1.36 -1.61 2.73; H9 2.23 -2.25 2.49; H10 1.44 -1.36 3.80; C11 1.33 -0.30 1.97; H12 2.06 0.48 2.19; H13 2.22 -0.86 0.63; Nb(s) 0.98 -0.27 -0.65; Si(s) -1.56 -1.57 0.08"}}, "notes": ["No barrier was sought between the gas and its adsorbed state."], "run_times": ["a search for a fragment's poses with the learned potential PET-MAD (100 atoms): 870 s on 16 vCPUs (Intel Xeon).", "a search for a step's saddles with the learned potential PET-MAD (100 atoms): 1,370 s on 16 vCPUs (Intel Xeon).", "rev-vdW-DF2 search for a saddle and its ends in our DFT code, with the learned potential PET-MAD choosing the steps, 2 runs (100 atoms): 432 to 852 s each on 16 vCPUs (Intel Xeon).", "rev-vdW-DF2 relaxation of a slab in our DFT code (87 atoms): 33 s on 16 vCPUs (AMD EPYC).", "rev-vdW-DF2 single point on a slab in our DFT code, with a search for lower electronic states, 3 runs (87 to 100 atoms): 16 to 681 s each on 16 vCPUs (AMD EPYC, Intel Xeon).", "r²SCAN+rVV10 single point on a slab in our DFT code, with a search for lower electronic states, 2 runs (87 to 100 atoms): 89 to 218 s each on 16 vCPUs (AMD EPYC, Intel Xeon).", "optB88-vdW single point on a slab in our DFT code, with a search for lower electronic states, 2 runs (87 to 100 atoms): 48 to 158 s each on 16 vCPUs (AMD EPYC, Intel Xeon).", "RPBE single point on a slab in our DFT code, with a search for lower electronic states, 2 runs (87 to 100 atoms): 24 to 105 s each on 16 vCPUs (AMD EPYC, Intel Xeon).", "searches for saddles and their ends with a learned potential, and not DFT (100 atoms): 21 s on one shared H100.", "rev-vdW-DF2 force constants of an adsorbate by finite differences in our DFT code, 3 runs (100 atoms): 665 to 1,112 s each on 16 vCPUs (Intel Xeon)."]}